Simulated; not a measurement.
{"material": "amorphous SiO₂/largely crystalline HfO₂ with an oxide layer of 50% Nb and 50% Tb", "family": "dipole layers between amorphous silica and largely crystalline hafnia", "design": {"dopant": "Nb", "codopant": "Tb", "share": 50}, "added_cations_1e14_per_cm2": {"Nb": 3.63, "Tb": 3.63}, "method": "Learned potentials made this structure. NEP89 quenched the two films, and PET-MAD relaxed them, and then, with every mass set to 25 u, melted the middle of the stack at 5000 K, held it at 3200 K for 4.5 ps, cooled it to 1400 K in 9 ps and then to 100 K, and relaxed it. r²SCAN in our DFT code at 500 eV (PAW, Γ point, dipole correction) then relaxed it for up to 12 steps, towards 0.12 eV/Å. Atoms tagged 0 stayed where the potentials put them, and those tagged 2 moved as one body. The undoped stacks' and crystalline oxides' values were calculated beforehand in our DFT code, with the same PAW files. A threshold shift is the vacuum step of a blank, which is the same stack with a layer of HfO₂, less this stack's. The learned potential is poor for open 4f shells, so it melted Y in place of Tb, and only the DFT relaxation tells the two apart. There Tb is trivalent, with its 4f electrons held in the core, so their levels are left out of the gap.", "check_against_measurements": "This method missed its check: for six elements, differences between mean shifts were 0.32 V off, where 0.25 was allowed and predicting no change gives 0.44. That supports a large change's direction, and not its size. The other quantities are unchecked. No measured shift was compared for Nb. No measured shift was compared for Tb.", "limits": "There is no silicon channel, gate metal or fixed charge, and the layer was put at the interface by hand. The potentials have no explicit long-range electrostatics. PET-MAD's energies favour large dipoles more than r²SCAN's do, so it probably exaggerates differences between layers. The slab's free faces can set its gap. The melt's height is fixed by an assumed volume for each oxide, which the added thickness mostly repeats.", "note": "This is one small glass. Its step scatters from glass to glass by 0.6 to 1.2 V, depending on the layer, so only the mean of many is a prediction. A state's shares are as our DFT code divides it among the atoms, and another division would give other shares.", "caution": "Some of these results are doubtful; see the notes after them.", "zero_of_the_shifts": "The blank only adds HfO₂ to HfO₂, which should shift nothing, yet its vacuum step lies 0.26 ± 0.05 V from that of the stack with no layer, for an unknown cause. So the zero of these shifts is unsure by about that much, and those from the blank were mostly more negative than the measured ones. This layer's mean shift is negative from the blank and positive from the stack with no layer, so the calculation doesn't show which way it moves a threshold.", "threshold_shift_of_all_cells_V": {"mean": -0.138, "standard_error": 0.072, "cells": 128, "mean_from_the_stack_with_no_layer": 0.127}, "r2SCAN": {"vacuum_step_hafnia_less_silica_eV": -1.708, "slab_gap_eV": 3.12, "highest_filled_state_shares": {"Si": 0.01, "O": 0.95, "Hf": 0.03, "Nb": 0.01, "Tb": 0.01}, "lowest_empty_state_shares": {"Si": 0.0, "O": 0.31, "Hf": 0.05, "Nb": 0.64, "Tb": 0.0}, "threshold_shift_V": -0.225, "largest_force_left_eV_per_angstrom": 0.113, "dopants": {"Nb": {"effective_coordination_number": 4.89, "oxygen_bond_angstrom": 1.928, "share_of_its_oxygens_on_Si": 0.25, "share_of_its_oxygens_on_Hf": 0.65}, "Tb": {"effective_coordination_number": 5.15, "oxygen_bond_angstrom": 2.24, "share_of_its_oxygens_on_Si": 0.26, "share_of_its_oxygens_on_Hf": 0.74}}, "Si_O_Si_bridges": 43, "oxygens_on_one_Si": 11, "O_O_bonds": 0}, "structure_from_the_learned_potentials": {"cell_angstrom": [10.5, 10.5, 30.0], "elements": "Si O O O O Si Si O O O Si O Si O O Si Si O Si Si O O O O O O O Si O O Si O O O O O O O Si O Si Si O O Si O Si O O O O Si O O O O Si O O O Si O O Si O O Si O O Si Si Si O Hf Hf O O O O O O O O Hf O Hf O O O O O Hf O Hf O Hf O O O O O Hf Hf O O Hf Hf O O O O O Hf Hf O O O O Hf Hf O O O O Hf Hf O O O O Hf Hf O O Hf Hf O Hf Hf O O O Hf O O O O O O Nb O Tb O Tb Nb O O Tb O O Tb O O O O O Nb Nb", "tags": "000001011011011100101010101100101100001101100101011011011110000110100100221222121111112221212121122121112212111222111122122112111222222112212211111111111111111111111111", "positions_angstrom": [[2.89, 8.423, 6.031], [7.888, 6.806, 6.379], [8.286, 2.009, 7.358], [9.665, 8.575, 5.883], [4.387, 8.602, 5.456], [7.122, 9.767, 13.231], [6.776, 9.222, 8.913], [4.093, 3.152, 10.164], [0.632, 4.92, 13.269], [8.072, 8.752, 8.049], [0.806, 10.404, 12.987], [0.025, 5.242, 10.657], [1.938, 3.24, 7.098], [7.414, 10.494, 9.704], [8.37, 5.761, 13.348], [8.989, 5.56, 10.206], [1.843, 8.073, 8.572], [3.144, 2.26, 6.619], [7.891, 6.993, 12.358], [1.388, 6.0, 6.573], [6.356, 2.091, 10.764], [4.971, 0.527, 5.866], [2.15, 9.543, 12.559], [1.742, 9.541, 5.674], [7.989, 4.541, 10.898], [8.966, 5.626, 8.568], [8.682, 7.016, 10.937], [9.871, 4.459, 17.315], [0.643, 9.047, 8.031], [0.4, 2.81, 6.794], [0.026, 1.459, 10.475], [2.182, 4.626, 6.335], [3.922, 7.754, 11.607], [7.713, 0.553, 12.378], [7.006, 9.18, 5.621], [5.868, 2.868, 6.31], [1.496, 6.551, 8.104], [10.315, 5.756, 6.276], [2.389, 8.229, 11.643], [6.054, 8.297, 10.017], [8.16, 8.385, 6.454], [7.623, 1.069, 10.854], [0.957, 1.225, 13.917], [10.125, 0.452, 6.403], [8.85, 5.644, 6.944], [1.373, 2.322, 10.792], [0.329, 9.528, 6.493], [2.015, 8.466, 10.089], [4.987, 1.571, 8.37], [8.985, 2.009, 10.836], [1.477, 7.008, 12.131], [9.874, 1.693, 7.375], [0.14, 0.2, 11.497], [8.073, 8.441, 13.059], [2.157, 7.042, 5.596], [6.289, 6.808, 12.131], [5.477, 8.074, 11.528], [2.404, 4.684, 11.197], [9.637, 0.382, 16.014], [5.635, 9.435, 7.786], [4.702, 1.822, 6.777], [6.578, 3.609, 8.672], [3.113, 8.473, 7.648], [1.119, 5.457, 11.837], [0.537, 4.322, 16.05], [1.97, 3.516, 8.683], [2.473, 3.411, 10.211], [10.328, 1.296, 8.86], [8.047, 4.34, 6.48], [5.487, 2.661, 9.493], [7.188, 3.207, 7.202], [5.518, 9.542, 6.172], [3.514, 2.086, 22.716], [0.013, 0.615, 24.11], [1.931, 7.49, 18.952], [7.009, 2.085, 22.721], [5.258, 4.573, 24.486], [5.264, 7.014, 24.537], [5.284, 8.676, 20.896], [5.265, 9.822, 24.483], [5.24, 0.757, 20.453], [7.058, 0.851, 18.604], [8.558, 8.67, 20.691], [3.481, 10.087, 20.405], [5.447, 2.165, 16.936], [1.742, 2.135, 19.016], [0.01, 4.613, 22.529], [0.008, 7.336, 22.724], [0.018, 9.864, 22.525], [6.943, 3.428, 19.019], [1.766, 9.819, 24.48], [3.153, 0.221, 16.564], [3.51, 4.614, 22.531], [3.498, 4.762, 20.431], [0.011, 2.088, 22.723], [7.072, 4.884, 20.424], [8.566, 0.772, 20.663], [3.511, 7.334, 22.727], [8.759, 4.573, 24.485], [8.892, 3.487, 20.696], [7.015, 7.332, 22.718], [8.616, 2.109, 19.119], [8.652, 7.482, 18.949], [1.914, 8.725, 20.862], [1.765, 1.761, 24.533], [3.514, 0.615, 24.108], [0.042, 2.113, 15.501], [8.757, 7.017, 24.544], [10.445, 1.228, 18.931], [9.243, 2.927, 17.294], [6.817, 6.268, 18.874], [3.517, 9.859, 22.526], [7.012, 5.866, 24.113], [8.76, 3.203, 23.012], [3.512, 3.465, 18.798], [10.354, 7.139, 15.079], [3.451, 0.853, 18.536], [1.92, 0.808, 20.555], [7.01, 0.617, 24.112], [8.761, 8.453, 23.009], [1.726, 6.612, 17.268], [1.759, 4.569, 24.485], [8.765, 9.826, 24.477], [9.344, 3.238, 14.315], [5.267, 2.224, 19.01], [1.76, 8.45, 23.009], [0.059, 8.267, 18.982], [1.722, 1.975, 16.862], [3.681, 8.611, 18.945], [5.259, 1.766, 24.539], [5.26, 3.205, 23.011], [5.264, 8.451, 23.01], [1.755, 7.011, 24.539], [7.012, 9.862, 22.528], [0.006, 5.865, 24.115], [6.987, 10.086, 20.393], [1.504, 9.456, 16.476], [1.762, 3.203, 23.009], [3.508, 5.864, 24.116], [1.713, 6.014, 20.324], [8.759, 1.766, 24.538], [7.012, 4.61, 22.53], [10.491, 4.903, 20.355], [3.85, 6.099, 18.802], [8.785, 8.505, 16.989], [7.003, 10.202, 14.728], [5.745, 9.4, 12.423], [6.738, 8.699, 18.798], [1.769, 3.497, 20.835], [9.826, 5.447, 14.663], [9.625, 5.643, 18.468], [6.856, 9.968, 16.802], [10.43, 9.407, 13.937], [0.01, 10.049, 20.368], [4.888, 2.697, 15.219], [0.675, 3.938, 18.569], [8.759, 6.059, 20.654], [7.883, 3.45, 12.733], [6.127, 2.994, 13.897], [3.937, 4.235, 15.489], [2.533, 4.706, 17.041], [5.272, 6.06, 20.841], [4.761, 9.691, 16.628], [5.166, 3.491, 20.814], [8.794, 5.199, 16.217], [3.717, 1.281, 14.937], [10.283, 9.081, 15.825], [5.254, 7.345, 19.418]]}, "structure_after_r2SCAN": {"cell_angstrom": [10.5, 10.5, 30.0], "elements": "Si O O O O Si Si O O O Si O Si O O Si Si O Si Si O O O O O O O Si O O Si O O O O O O O Si O Si Si O O Si O Si O O O O Si O O O O Si O O O Si O O Si O O Si O O Si Si Si O Hf Hf O O O O O O O O Hf O Hf O O O O O Hf O Hf O Hf O O O O O Hf Hf O O Hf Hf O O O O O Hf Hf O O O O Hf Hf O O O O Hf Hf O O O O Hf Hf O O Hf Hf O Hf Hf O O O Hf O O O O O O Nb O Tb O Tb Nb O O Tb O O Tb O O O O O Nb Nb", "tags": "000001011011011100101010101100101100001101100101011011011110000110100100221222121111112221212121122121112212111222111122122112111222222112212211111111111111111111111111", "positions_angstrom": [[2.89, 8.423, 6.031], [7.888, 6.806, 6.379], [8.286, 2.009, 7.358], [9.665, 8.575, 5.883], [4.387, 8.602, 5.456], [7.106, 9.77, 13.155], [6.776, 9.222, 8.913], [4.111, 3.136, 10.169], [0.714, 4.816, 13.214], [8.072, 8.752, 8.049], [0.838, 10.339, 12.898], [0.007, 5.237, 10.658], [1.938, 3.24, 7.098], [7.414, 10.517, 9.644], [8.421, 5.737, 13.305], [8.984, 5.598, 10.194], [1.843, 8.073, 8.572], [3.144, 2.26, 6.619], [7.903, 6.982, 12.355], [1.388, 6.0, 6.573], [6.394, 2.086, 10.745], [4.971, 0.527, 5.866], [2.206, 9.513, 12.514], [1.742, 9.541, 5.674], [7.946, 4.599, 10.847], [8.966, 5.626, 8.568], [8.699, 7.055, 10.938], [9.933, 4.294, 17.186], [0.643, 9.047, 8.031], [0.4, 2.81, 6.794], [0.056, 1.458, 10.459], [2.182, 4.626, 6.335], [3.937, 7.682, 11.585], [7.787, 0.479, 12.282], [7.006, 9.18, 5.621], [5.868, 2.868, 6.31], [1.496, 6.551, 8.104], [10.315, 5.756, 6.276], [2.413, 8.179, 11.625], [6.077, 8.261, 9.996], [8.16, 8.385, 6.454], [7.661, 1.067, 10.798], [0.976, 1.156, 13.813], [10.125, 0.452, 6.403], [8.85, 5.644, 6.944], [1.398, 2.321, 10.795], [0.329, 9.528, 6.493], [2.028, 8.445, 10.086], [4.987, 1.571, 8.37], [9.018, 2.026, 10.825], [1.474, 6.984, 12.125], [9.874, 1.693, 7.375], [0.173, 0.157, 11.418], [8.032, 8.411, 13.123], [2.157, 7.042, 5.596], [6.306, 6.779, 12.123], [5.485, 8.026, 11.494], [2.429, 4.71, 11.132], [9.669, 0.252, 15.895], [5.635, 9.435, 7.786], [4.702, 1.822, 6.777], [6.578, 3.609, 8.672], [3.113, 8.473, 7.648], [1.139, 5.437, 11.797], [0.578, 4.173, 15.913], [1.97, 3.516, 8.683], [2.496, 3.403, 10.197], [10.328, 1.296, 8.86], [8.047, 4.34, 6.48], [5.501, 2.656, 9.488], [7.188, 3.207, 7.202], [5.518, 9.542, 6.172], [3.554, 1.835, 22.513], [0.053, 0.365, 23.906], [1.976, 7.267, 18.731], [7.049, 1.835, 22.518], [5.298, 4.322, 24.283], [5.304, 6.764, 24.334], [5.325, 8.426, 20.702], [5.305, 9.572, 24.28], [5.272, 0.509, 20.263], [7.084, 0.645, 18.423], [8.597, 8.444, 20.473], [3.507, 9.851, 20.206], [5.403, 1.9, 16.746], [1.778, 1.923, 18.839], [0.05, 4.363, 22.326], [0.048, 7.086, 22.521], [0.059, 9.614, 22.322], [6.969, 3.209, 18.831], [1.806, 9.569, 24.277], [3.229, 0.047, 16.368], [3.551, 4.364, 22.328], [3.543, 4.535, 20.236], [0.051, 1.838, 22.52], [7.129, 4.666, 20.23], [8.591, 0.553, 20.468], [3.552, 7.084, 22.524], [8.799, 4.322, 24.282], [8.938, 3.261, 20.497], [7.056, 7.082, 22.515], [8.646, 1.901, 18.935], [8.693, 7.286, 18.743], [1.953, 8.492, 20.651], [1.806, 1.511, 24.33], [3.554, 0.365, 23.905], [0.053, 2.004, 15.389], [8.798, 6.767, 24.341], [10.479, 1.036, 18.728], [9.257, 2.784, 17.13], [6.876, 6.045, 18.69], [3.558, 9.609, 22.323], [7.052, 5.616, 23.91], [8.8, 2.952, 22.808], [3.551, 3.24, 18.619], [10.414, 7.052, 14.976], [3.476, 0.626, 18.366], [1.957, 0.584, 20.368], [7.051, 0.367, 23.909], [8.801, 8.202, 22.806], [1.804, 6.387, 17.058], [1.799, 4.319, 24.282], [8.806, 9.575, 24.274], [9.387, 3.159, 14.199], [5.295, 1.991, 18.83], [1.801, 8.2, 22.806], [0.106, 8.057, 18.748], [1.792, 1.849, 16.68], [3.735, 8.372, 18.747], [5.299, 1.516, 24.336], [5.301, 2.955, 22.808], [5.305, 8.2, 22.807], [1.795, 6.761, 24.336], [7.052, 9.612, 22.325], [0.047, 5.615, 23.912], [7.02, 9.86, 20.202], [1.557, 9.32, 16.353], [1.802, 2.953, 22.806], [3.549, 5.614, 23.913], [1.77, 5.786, 20.106], [8.8, 1.515, 24.335], [7.053, 4.36, 22.327], [10.54, 4.69, 20.188], [3.922, 5.852, 18.595], [8.787, 8.363, 16.822], [6.908, 10.336, 14.6], [5.746, 9.38, 12.344], [6.747, 8.476, 18.606], [1.812, 3.266, 20.642], [9.894, 5.353, 14.569], [9.696, 5.462, 18.344], [6.871, 9.789, 16.636], [10.469, 9.319, 13.823], [0.05, 9.832, 20.155], [4.919, 2.445, 14.99], [0.71, 3.737, 18.399], [8.798, 5.838, 20.501], [7.918, 3.42, 12.633], [6.165, 2.831, 13.713], [3.974, 3.98, 15.236], [2.631, 4.46, 16.842], [5.319, 5.823, 20.654], [4.773, 9.444, 16.432], [5.199, 3.244, 20.62], [8.868, 5.102, 16.122], [3.744, 1.041, 14.685], [10.33, 8.965, 15.704], [5.299, 7.114, 19.225]]}, "notes_on_the_results": {"known_limit": "Where our DFT code holds a lanthanide's 4f shell in the core, it uses pslibrary's PAW files with an added f projector. That projector was set by agreement with VASP, so a repeat in VASP isn't wholly independent. "}, "run_times": ["melt and quench of 2 cells with the learned potential PET-MAD, 64 runs (168 atoms): 2,110 to 5,756 s each on 4 vCPUs (AMD EPYC, Intel Xeon).", "r²SCAN relaxation in our DFT code, 128 runs (168 atoms): 141 to 1,227 s each on 16 vCPUs (AMD EPYC, Intel Xeon).", "HSE06 single point in our DFT code, 4 runs (168 atoms): 643 to 1,823 s each on 16 vCPUs (AMD EPYC, Intel Xeon)."]}